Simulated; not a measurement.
{"formula": "Pb6Sb2O13", "space_group": "Imm2", "property": "spin–orbit splittings at the band edges", "method": {"name": "r²SCAN with spin–orbit coupling", "program": "dft", "known_error": "In our tests on 11 semiconductors with no atom heavier than tellurium, r²SCAN's split-off energies were typically 5% under the measured ones (in Carrier and Wei, arXiv:cond-mat/0403409), while its gaps are usually too narrow, and its spin splittings have had only one test against measurement (Sakano et al., arXiv:1205.3005)."}, "notes": ["The bands, and so the gap, were made self-consistent with spin–orbit coupling, with no atom moved.", "Coordinates of k are in the reciprocal axes of the conventional cell.", "The remaining notes are on the crystal's structure and ground state.", "The gap in r²SCAN is typically 20 to 30% too narrow, by our tests."], "structure": {"cell": {"a": 7.583, "b": 7.647, "c": 10.816}, "sites": [["Pb", "4c", 0.2499, 0, 0], ["Pb", "4c", 0.2528, 0, 0.4992], ["Pb", "4d", 0, 0.2466, 0.7467], ["Sb", "4d", 0, 0.2506, 0.2513], ["O", "2a", 0, 0, 0.3094], ["O", "2a", 0, 0, 0.6165], ["O", "2a", 0, 0, 0.9081], ["O", "2b", 0, 0.5, 0.1942], ["O", "2b", 0, 0.5, 0.589], ["O", "8e", 0.1893, 0.2866, 0.3743], ["O", "8e", 0.192, 0.2149, 0.1283]], "relaxed_in": "r²SCAN", "starting_structure": "a guess, made by putting other elements into another crystal's structure, and relaxing or resizing it with learned potentials"}, "values": {"r²SCAN_gap_without_the_coupling_eV": 1.61, "r²SCAN_gap_with_the_coupling_eV": 1.54, "valence_top_at": "near k = (0.58, 0, 0)", "conduction_bottom_at": "Γ", "valence_spin_splitting_meV": 1, "conduction_spin_splitting_meV": 0, "conduction_spin_splitting_coefficient_α_eV_Å": "under 0.05"}, "ground_state": {"method": "r²SCAN", "program": "dft", "energy_above_hull_meV_per_atom": 0, "magnetic_order": "none"}, "notes_on_the_results": {"notes": ["Without the coupling, neither edge is a threefold level that lies clear of the other bands, so no split-off energy is given.", "Spins at the valence edge: the band's two branches lie within 1 meV of each other. The edge is a valley away from the k-points at which time reversal makes them meet, so it has no linear coefficient. Of such points the band comes nearest to the edge at the zone-boundary point k = (0.5, 0, 0.5), 7.6 meV lower, near which its branches part by 2αk, with α of 0.05 eV Å roughly along [3 0 1], under 0.05 along [0 1 0], and next to nothing at right angles to both.", "Spins at the conduction edge: the band's two branches lie within 1 meV of each other. Near Γ they have no splitting that is linear in k, or one with a coefficient under 0.05 eV Å. The fit gives about 0.014, which is too small to be resolved here."]}, "run_times": {"this_property": ["r²SCAN+SOC single point with band energies (21 atoms, 3×3×3 k-mesh, with a search for the band edges over many further k-points): 96 s on 16 vCPUs (Intel Xeon)."]}}